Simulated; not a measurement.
{"formula": "La2CoNi3Si4", "space_group": "P-4m2", "property": "magnetic moments under pressure", "method": {"name": "r²SCAN, from cells of slightly less and more volume with the shape and atoms relaxed, at 0 K", "program": "dft", "known_error": "In our tests of r²SCAN on three strongly magnetic metals, the net moment's fall with pressure was within 12% of the measured one in two of them, but three times too small in YFe₂, and in 29 crystals whose d ln m/d ln V was 1 or more, another meta-GGA found no magnetic order in half, and typically differed by a factor of two in the rest."}, "notes": ["The remaining notes are on the crystal's structure and ground state.", "r²SCAN can give a metal moments that are too large, or that the real one lacks, and can choose the wrong order."], "values": {"log_moment_slope_with_log_volume": 0.16, "hydrostatic_bulk_modulus_GPa": 121}, "structure": {"cell": {"a": 4.086, "c": 9.762}, "sites": [["La", "2g", 0, 0.5, 0.2491], ["Co", "1a", 0, 0, 0], ["Ni", "1b", 0.5, 0.5, 0], ["Ni", "1c", 0.5, 0.5, 0.5], ["Ni", "1d", 0, 0, 0.5], ["Si", "2g", 0, 0.5, 0.6134], ["Si", "2g", 0, 0.5, 0.8849]], "relaxed_in": "r²SCAN", "starting_structure": "a guess, made by putting other elements into another crystal's structure, and relaxing or resizing it with learned potentials"}, "ground_state": {"method": "r²SCAN", "program": "dft", "energy_above_hull_meV_per_atom": 0, "magnetic_order": "ferromagnetic"}, "notes_on_the_results": {"notes": ["With 2% less and more volume (steps of 0.02 in ln V), and the shape and atoms relaxed, in the same magnetic order, the pressure changes by +2.55 and −2.28 GPa, which is a bulk modulus of 121 GPa. Each 1% of volume changes a by 0.27% and c by 0.47%.", "The integral of the spin density's size, which is 0.21 μB per atom, changes by −0.48% when squeezed and by +0.14% when stretched, so d ln m/d ln V is 0.16. The net moment changes by −0.002 and −0.006 μB per formula unit."]}, "run_times": {"this_property": ["r²SCAN relaxation in a fixed cell, 7 runs (10 atoms, 576 k-points, spin-polarised): from 25 s (1 step) to 50 s (4 steps) on 16 vCPUs (AMD EPYC), summing to 4.0 min."]}}